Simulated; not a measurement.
{"formula": "Y6AlBi2", "space_group": "P-62m", "property": "orbital make-up of the electronic states", "method": {"name": "r²SCAN+rVV10, with Löwdin's projections of the states", "program": "our DFT code", "known_error": "In our tests on 61 crystals, our DFT code and VASP agreed within 0.05 eV on a centre and 1 point on a share nine times in ten, but another choice of orbitals often changes a share by 10 to 60% of itself, and typically moves a centre by 0.1 eV, or by 0.3 for an early metal's d and 0.7 for a metal's p."}, "notes": ["Our DFT code projects the states on free atoms' orbitals, made orthogonal by Löwdin's method, and our own script averages over energy, so counts and shares are approximate.", "A shell's centre is the mean energy of the middle 80% of its filled states, over all its element's atoms, and its marks are the means around their 10% and 90% points. Its count includes its share of the bonds, so a formally empty shell has one too.", "Energies are from the Fermi level, and states are counted down to −17 eV. A shell may have gaps between its marks, so its centre is a mean and needn't be a level. Weight in a distant band can pull a mark far out, and the centre too.", "Densities of states are of both spins, and are converged to about 5%, except beside narrow peaks and in dips. Those at the Fermi level are averaged over about 0.1 eV, so beside a steep edge they take in its tail.", "The rest of the states lies in shells that aren't named, such as most elements' outer s, or in no orbital, as between the atoms. Most metals' empty p shells aren't projected on, so their neighbours' counts and shares take in part of that weight.", "The d shell of Y is wide enough to take in part of the neighbours' states, so its weight in the filled states and at the Fermi level can be too high.", "These states are calculated without spin–orbit coupling, which would split Bi 6p.", "The remaining notes are on the crystal's structure and ground state.", "r²SCAN+rVV10 can give a metal moments that are too large, or that the real one lacks, and can choose the wrong order."], "structure": {"cell": {"a": 8.225, "c": 4.462}, "sites": [["Y", "3f", 0.4046, 0, 0], ["Y", "3g", 0.7578, 0, 0.5], ["Al", "1a", 0, 0, 0], ["Bi", "2d", "1/3", "2/3", 0.5]], "relaxed_in": "r²SCAN+rVV10", "starting_structure": "a calculated one from the Alexandria database"}, "values": {"filled_shells": {"Y 4d": {"electrons_per_atom": 2.1, "centre_eV": -1.82, "lower_mark_eV": -4.9, "upper_mark_eV": -0.4}, "Al 3p": {"electrons_per_atom": 2.6, "centre_eV": -1.69, "lower_mark_eV": -3.1, "upper_mark_eV": -1.0}, "Bi 6s": {"electrons_per_atom": 1.6, "centre_eV": -11.63, "lower_mark_eV": -11.9, "upper_mark_eV": -11.0}, "Bi 6p": {"electrons_per_atom": 3.8, "centre_eV": -3.24, "lower_mark_eV": -4.4, "upper_mark_eV": -1.9}}, "states_at_the_fermi_level_per_eV_per_atom": 0.7, "mean_states_per_eV_per_atom_in_ranges_from_the_fermi_level": {"−1.5 to 0 eV": 0.65, "−0.3 to 0 eV": 0.35, "0 to 0.3 eV": 0.95, "0 to 1.5 eV": 0.9}, "shares_at_the_fermi_level_percent": {"Y 4d": 80, "Al 3p": 3, "Bi 6p": 2, "the rest": 14}, "states_at_the_fermi_level_per_eV_per_atom_of_its_element": {"Y 4d": 0.84, "Al 3p": 0.21, "Bi 6s": 0.005, "Bi 6p": 0.067}}, "ground_state": {"method": "r²SCAN+rVV10", "program": "our DFT code", "energy_above_hull_meV_per_atom": 0, "magnetic_order": "ferromagnetic"}, "notes_on_the_results": {"notes": ["Within 1.5 eV of the Fermi level the density of states, per eV and atom and averaged over about 0.1 eV, is highest (1.22) at −1.25 eV. It stays above half of that from −1.48 to −0.83 eV. Within 1.5 eV of the Fermi level it is lowest (0.30) at −0.20 eV."]}, "run_times": {"this_property": ["Our DFT code, r²SCAN+rVV10 single point with density of states (9 atoms, 200 k-points, 1,215-point k-mesh for the density of states, spin-polarised): 61 s on 16 vCPUs (AMD EPYC)."]}}